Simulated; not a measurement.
{"formula": "La4CTe2S", "space_group": "P2/m", "property": "Bader charges", "method": {"name": "r²SCAN+rVV10, with Bader's analysis of the density", "program": "our DFT code", "known_error": "In our tests on over 100 crystals, our DFT code's and VASP's mean charges of an element differed by 0.01 e in the median, and by about 0.3 e at most, in perchlorates, where our DFT code's match a calculation with all the electrons."}, "notes": ["A Bader charge is not an oxidation state: in a salt it's usually smaller, and in an alloy it also counts how the atoms share the space.", "Our own script averages the atoms' charges, and gives any maximum of the density on a bond between two like atoms of a non-metal or metalloid to those atoms.", "Electrons between the atoms, as in an electride, count as an atom's unless the density has a maximum there.", "The values leave out spin–orbit coupling."], "structure": {"cell": {"a": 7.324, "b": 4.196, "c": 7.715, "beta": 108.15}, "sites": [["La", "2m", 0.2424, 0, 0.7939], ["La", "2n", 0.215, 0.5, 0.2001], ["C", "1a", 0, 0, 0], ["Te", "1f", 0, 0.5, 0.5], ["Te", "1g", 0.5, 0, 0.5], ["S", "1e", 0.5, 0.5, 0]], "relaxed_in": "r²SCAN+rVV10", "starting_structure": "a calculated one from the Alexandria database"}, "values": {"mean_charges_e": {"La": 1.56, "C": -2.11, "Te": -1.3, "S": -1.53}, "mean_basin_volumes_Å3": {"La": 23.3, "C": 23.2, "Te": 40.3, "S": 28.4}}, "ground_state": {"method": "r²SCAN+rVV10", "program": "our DFT code", "energy_above_hull_meV_per_atom": 26, "magnetic_order": "none"}, "run_times": {"this_property": ["Our DFT code, r²SCAN+rVV10 single point with Bader charges (8 atoms, 384 k-points): 11 s on 16 vCPUs (AMD EPYC)."]}}